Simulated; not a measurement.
{"formula": "Ca4InGeN2", "space_group": "Amm2", "property": "electric field gradients and quadrupole couplings", "method": {"name": "r²SCAN", "program": "dft", "known_error": "In our tests on 74 crystals, 83 quadrupole couplings of various elements lay typically 10% from the measured ones, and within 25% four times in five, though small ones can be far off."}, "notes": ["The gradients are for atoms at rest. Vzz is the tensor's principal value of largest size. A coupling is the size of eQVzz/h, for the isotope's tabulated quadrupole moment Q (Stone, IAEA, INDC(NDS)-0833, 2021). A site's number counts its element's sites in the structure's order.", "Spin–orbit coupling is left out, which can move the gradients at and beside In. In our tests it moved some heavy elements' by next to nothing, and Bi's in Bi₂Se₃ by over half."], "values": {"sites": {"Ca1": {"Vzz_1e21_V_per_m2": -4.57, "asymmetry": 0.21, "isotope": "43Ca", "quadrupole_coupling_size_MHz": 4.51, "highest_NQR_line_MHz": 0.963}, "Ca2": {"Vzz_1e21_V_per_m2": 4.73, "asymmetry": 0.54, "isotope": "43Ca", "quadrupole_coupling_size_MHz": 4.67, "highest_NQR_line_MHz": 0.97}, "Ca3": {"Vzz_1e21_V_per_m2": 4.79, "asymmetry": 0.48, "isotope": "43Ca", "quadrupole_coupling_size_MHz": 4.72, "highest_NQR_line_MHz": 0.988}, "Ca4": {"Vzz_1e21_V_per_m2": -5.28, "asymmetry": 0.3, "isotope": "43Ca", "quadrupole_coupling_size_MHz": 5.21, "highest_NQR_line_MHz": 1.11}, "In": {"Vzz_1e21_V_per_m2": 7.93, "asymmetry": 0.18, "Vzz_axis": "along b", "isotope": "115In", "quadrupole_coupling_size_MHz": 148, "highest_NQR_line_MHz": 24.6}, "Ge": {"Vzz_1e21_V_per_m2": 11.1, "asymmetry": 0.02, "isotope": "73Ge", "quadrupole_coupling_size_MHz": 52.6, "highest_NQR_line_MHz": 8.77}, "N1": {"Vzz_1e21_V_per_m2": -0.87, "asymmetry": 0.23, "isotope": "14N", "quadrupole_coupling_size_MHz": 0.43, "highest_NQR_line_MHz": 0.347}, "N2": {"Vzz_1e21_V_per_m2": -1.35, "asymmetry": 0.13, "isotope": "14N", "quadrupole_coupling_size_MHz": 0.667, "highest_NQR_line_MHz": 0.522}}}, "structure": {"cell": {"a": 4.831, "b": 3.502, "c": 19.567}, "sites": [["Ca", "2a", 0, 0, 0], ["Ca", "2a", 0, 0, 0.1661], ["Ca", "2b", 0.5, 0, 0.3977], ["Ca", "2b", 0.5, 0, 0.5647], ["In", "2a", 0, 0, 0.8187], ["Ge", "2b", 0.5, 0, 0.7406], ["N", "2a", 0, 0, 0.5846], ["N", "2b", 0.5, 0, 0.9782]], "relaxed_in": "r²SCAN", "starting_structure": "a calculated one from the Open Quantum Materials Database"}, "ground_state": {"method": "r²SCAN", "program": "dft", "energy_above_hull_meV_per_atom": 60, "magnetic_order": "none"}, "notes_on_the_results": {"notes": ["By Löwdin's projections, In's p orbital along the axis of Vzz holds 0.66 electrons, and the two across it 0.72 each on average. These counts move charge from anions to cations, so they compare only between sites with like neighbours, and to about 0.03 electron. In our tests an imbalance of under 0.2 electron followed the gradient poorly.", "At Ca1, Ca2, Ca3, Ca4, Ge, N1 and N2, a coarser mesh of k-points may change the gradient by up to a quarter, or by 0.04 × 10²¹ V/m² where it is small."]}, "run_times": {"this_property": ["r²SCAN single point with electric field gradients, 2 runs (8 atoms): 16 s (1,120 k-points) and 28 s (2,500 k-points) on 16 vCPUs (AMD EPYC).", "r²SCAN single point (8 atoms, 560 k-points): 32 s on 4 vCPUs (AMD EPYC).", "Together these used 14 vCPU-minutes."]}}